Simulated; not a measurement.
{"formula": "Sr2Au3Ga", "space_group": "Fmmm", "property": "relaxed structure and formation energy", "method": {"name": "r²SCAN", "program": "dft", "known_error": "On alloys and other crystals with few anions or none in our tests, it missed measured formation enthalpies by 0.05 eV per atom and volumes by 1.5% on average. Its competing phases and elements may have used any of our builds. Put on one zero, their energies agreed within 0.13 meV per atom in nine of ten, but about one magnetic run in fifty ended in another state."}, "notes": ["A learned potential took the relaxation's first steps, and DFT finished it. No distortion of lower symmetry was looked for, except any that an order of spins or orbitals brings, so the crystal may be unstable against one.", "The values with spin–orbit coupling rest on a further run, with no atom moved. All the others leave it out.", "The hull is built from a list of measured and predicted phases of these elements, in the same method. Most of those were relaxed by a learned potential and then loosely by DFT, which in a few left the potential's cell as it was.", "In our tests the cohesive energies of 22 transition metals missed by 0.4 eV per atom on average, and a compound carries its elements' errors in proportion.", "The states at the Fermi level are averaged over about 0.1 eV.", "A label such as Sr1 counts that element's sites, in the structure's order.", "The formation energy is relative to fcc Sr (ferromagnetic in r²SCAN, unlike the real metal; the moments lower that metal by about 8 meV per Sr atom), fcc Au and α-Ga."], "values": {"formation_energy_eV_per_atom": -0.744, "energy_above_hull_meV_per_atom": 16, "cohesive_energy_eV_per_atom": 3.53, "band_gap_eV": 0.0, "states_at_fermi_level_per_eV_per_atom": 0.57, "unenhanced_sommerfeld_coefficient_mJ_per_K2_per_mol_of_atoms": 1.35, "density_g_per_cm3": 9.11, "volume_Å3_per_atom": 25.41, "magnetic_order": "none", "formation_energy_with_spin_orbit_eV_per_atom": -0.751, "band_gap_with_spin_orbit_eV": 0.0, "states_at_fermi_level_with_spin_orbit_per_eV_per_atom": 0.54, "dimensions_of_bonding": 3, "is_polar": false, "nearest_neighbours_Å": {"Au–Ga": 2.55, "Sr–Au": 3.32}, "neighbours": {"Sr1": "8 Au (4 at 3.32 and 4 at 3.33 Å) and 4 Ga at 3.37 Å", "Sr2": "10 Au (4 at 3.36, 2 at 3.41 and 4 at 3.43 Å), 2 Ga at 3.41 Å and 1 Sr at 3.97 Å", "Au1": "1 Ga at 2.55 Å, 2 Au at 2.80 Å and 6 Sr (4 at 3.33 and 2 at 3.41 Å)", "Au2": "1 Ga at 2.55 Å, 2 Au at 2.77 and 2.80 Å and 6 Sr (2 at 3.32, 2 at 3.36 and 2 at 3.43 Å)", "Ga": "3 Au at 2.55 Å and 6 Sr (4 at 3.37 and 2 at 3.41 Å)"}, "lowest_mixture_of_other_formulas": [{"formula": "SrAu2", "space_group": "Imma", "share_of_atoms": 0.5, "formation_energy_eV_per_atom": -0.793, "structure_is_from": "the Materials Project"}, {"formula": "SrAuGa", "space_group": "Imm2", "share_of_atoms": 0.5, "formation_energy_eV_per_atom": -0.726, "structure_is_from": "OQMD"}], "energy_above_that_mixture_meV_per_atom": 16}, "structure": {"cell": {"a": 8.229, "b": 9.273, "c": 15.981}, "sites": [["Sr", "8f", 0.25, 0.25, 0.25], ["Sr", "8g", 0.2412, 0, 0], ["Au", "8i", 0, 0, 0.1733], ["Au", "16m", 0, 0.2374, 0.4132], ["Ga", "8i", 0, 0, 0.333]], "relaxed_in": "r²SCAN", "before_relaxation": {"source": "a calculated one from the Alexandria database", "space_group": "Fmmm", "cell": {"a": 8.152, "b": 9.396, "c": 16.282}, "sites": [["Sr", "8f", 0.25, 0.25, 0.25], ["Sr", "8g", 0.2412, 0, 0], ["Au", "8i", 0, 0, 0.1735], ["Au", "16m", 0, 0.2376, 0.4134], ["Ga", "8i", 0, 0, 0.333]]}}, "notes_on_the_results": {"notes": ["Another structure of this formula, one from Alexandria in space group Pmm2, lies 11 meV per atom below the crystal. That structure has a formation energy of −0.754 eV per atom and 25.3 Å³ per atom, and is listed with 6 atoms in its primitive cell. On its own mesh of k-points, that structure's gap is zero in r²SCAN.", "No lower state came from starting with parallel spins."]}, "run_times": {"relaxation_and_ground_state": ["The learned potential PET-MAD, first guess at the structure, which DFT may not use (12 atoms): 12 s on 4 vCPUs (AMD EPYC).", "r²SCAN single point, 4 runs (12 atoms): from 13 s (128 k-points, light settings) to 30 s (128 k-points, spin-polarised, light settings) on 4 vCPUs (Intel Xeon), summing to 88 s.", "r²SCAN single point (12 atoms, 288 k-points): 11 s on 16 vCPUs (AMD EPYC).", "r²SCAN relaxation, 2 runs (12 atoms, 5 steps): 9 s (128 k-points) and 15 s (288 k-points) on 16 vCPUs (AMD EPYC).", "r²SCAN single point with band energies (12 atoms, 189 k-points, bands at 137 k-points): 12 s on 16 vCPUs (AMD EPYC).", "r²SCAN single point with density of states (12 atoms, 75 k-points, 600-point k-mesh for the density of states): 11 s on 16 vCPUs (AMD EPYC).", "r²SCAN+SOC single point with density of states (12 atoms, 75 k-points, 600-point k-mesh for the density of states): 27 s on 16 vCPUs (AMD EPYC).", "Together these used 29 vCPU-minutes."]}}